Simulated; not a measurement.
{"formula": "Zn2Sc2O5", "space_group": "R3m", "property": "lattice thermal conductivity", "of": {"temperature_K": 600}, "method": {"name": "the phonons' Boltzmann equation with three-phonon, four-phonon and isotope scattering, and wave-like tunnelling between branches, on forces from r²SCAN", "program": "The DFT code, phono3py 4.13 and FourPhonon 1.3, with our own scripts for the force constants", "known_error": "In our test of r²SCAN near 300 K on 7 crystals with such strongly damped phonons, it was typically a factor of 1.4 from the measured value, and mostly too low."}, "notes": ["The crystal is taken as perfectly ordered, and any mixing of its elements on one kind of site, as in a solid solution, would usually lower the conductivity, and greatly if their masses differ widely.", "The conductivity is a mean over directions, for the perfect lattice as it is at 0 K, whether or not that survives to this temperature.", "The force constants were fitted to the forces in 158 randomly displaced supercells, with Born charges found by perturbation theory with r²SCAN.", "The strongest bonds set the cubic forces' share, which says little of a loosely held atom.", "The carriers' medians are weighted by the heat that each mode carries, and that of the free path needn't be the product of the other two. These medians follow whichever modes still carry the heat, so more scattering can raise them.", "Branches are counted from the lowest at each wavevector.", "The phonons' mesh has 1,089 wavevectors, and a listed mode's share of the heat is that of all its equivalent wavevectors together. The modes nearest Γ also stand for the longer waves that the mesh misses, so their shares, and those of the lowest frequencies, depend on the mesh. The four-phonon rates are sampled at random, so the lifetime and share of a mode that is scattered mostly that way can be far off.", "Tunnelling between branches is in the conductivity, and is left out of the shares of the heat and of the medians.", "The grains' walls are taken to scatter every phonon. The values by axis within one grain have the bulk crystal's tunnelling.", "An element's sites are numbered in the order in which the structure lists them.", "Wavevectors q are in the reciprocal axes of the conventional cell.", "The remaining notes are on the crystal's structure and ground state.", "The gap in r²SCAN is typically 20 to 30% too narrow, by our tests."], "caution": "Some of these results are doubtful; see the notes after them.", "structure": {"cell": {"a": 3.341, "c": 34.065}, "sites": [["Zn", "3a", 0, 0, 0], ["Zn", "3a", 0, 0, 0.1607], ["Sc", "3a", 0, 0, 0.4138], ["Sc", "3a", 0, 0, 0.5801], ["O", "3a", 0, 0, 0.0808], ["O", "3a", 0, 0, 0.2181], ["O", "3a", 0, 0, 0.3516], ["O", "3a", 0, 0, 0.4765], ["O", "3a", 0, 0, 0.9427]], "relaxed_in": "r²SCAN", "starting_structure": "a calculated one from the Alexandria database"}, "values": {"conductivity_W_per_m_K": 5.1, "conductivity_by_axis_W_per_m_K": {"a": 5.6, "b": 5.6, "c": 4.0}, "isotopically_pure_conductivity_W_per_m_K": 5.1, "conductivity_in_100_nm_grains_W_per_m_K": 4.1, "conductivity_by_axis_within_one_100_nm_grain_W_per_m_K": {"a": 4.9, "b": 4.9, "c": 2.5}, "frequency_below_which_heat_is_carried_in_100_nm_grains_cm-1": {"50%": 105, "90%": 283}, "percent_of_heat_by_the_lowest_three_branches_in_100_nm_grains": 48, "lattice_thermal_diffusivity_mm2_per_s": 1.6, "isochoric_heat_capacity_MJ_per_m3_K": 3.18, "heat_carriers": {"median_free_path_nm": 13, "median_speed_km_per_s": 3.2, "median_lifetime_ps": 4.6, "percent_of_heat_capacity_that_carries_half_the_heat": 1.6}, "frequency_below_which_heat_is_carried_cm-1": {"50%": 81, "90%": 242}, "percent_of_heat_by_frequency_cm-1": {"0 to 50": 28, "50 to 100": 31, "100 to 150": 17, "150 to 200": 9, "200 to 250": 6, "250 to 300": 2, "300 to 350": 2, "350 to 400": 1, "over 400": 4}, "percent_of_heat_by_branch": {"1": 21, "2": 22, "3": 14, "4": 6, "5": 5, "6": 6, "7 to 27": 26}, "modes_that_carry_the_most_heat": [{"branch": 1, "at": "q = (1/11, 0, 0)", "equivalent_wavevectors": 6, "frequency_cm-1": 30, "speed_km_per_s": 3.2, "lifetime_ps": 26, "percent_of_heat": 2.7}, {"branch": 3, "at": "q = (0, 0, 1/3)", "equivalent_wavevectors": 2, "frequency_cm-1": 24, "speed_km_per_s": 7.5, "lifetime_ps": 60, "percent_of_heat": 2.6}, {"branch": 2, "at": "q = (1/11, 0, 1/3)", "equivalent_wavevectors": 6, "frequency_cm-1": 35, "speed_km_per_s": 3.8, "lifetime_ps": 17, "percent_of_heat": 2.4}, {"branch": 2, "at": "q = (0, 1/11, 1/3)", "equivalent_wavevectors": 6, "frequency_cm-1": 35, "speed_km_per_s": 3.6, "lifetime_ps": 19, "percent_of_heat": 2.4}, {"branch": 3, "at": "q = (1/11, 0, 0)", "equivalent_wavevectors": 6, "frequency_cm-1": 73, "speed_km_per_s": 6.0, "lifetime_ps": 5.5, "percent_of_heat": 2.1}, {"branch": 1, "at": "q = (0, 0, 1/3)", "equivalent_wavevectors": 2, "frequency_cm-1": 10, "speed_km_per_s": 3.2, "lifetime_ps": 260, "percent_of_heat": 2.0}, {"branch": 2, "at": "q = (0, 0, 1/3)", "equivalent_wavevectors": 2, "frequency_cm-1": 10, "speed_km_per_s": 3.2, "lifetime_ps": 260, "percent_of_heat": 2.0}, {"branch": 3, "at": "q = (1/11, 0, 1/3)", "equivalent_wavevectors": 6, "frequency_cm-1": 75, "speed_km_per_s": 5.9, "lifetime_ps": 5.7, "percent_of_heat": 1.9}], "heat_capacity_weighted_anharmonic_linewidth_percent_of_frequency": 6.1, "cubic_forces_at_classical_thermal_displacements_percent_of_harmonic": 25, "four_phonon_percent_of_heat_carrying_phonons_scattering": 15, "tunnelling_percent_of_conductivity": 11}, "ground_state": {"method": "r²SCAN", "program": "dft", "energy_above_hull_meV_per_atom": 106, "magnetic_order": "none"}, "notes_on_the_results": {"notes": ["The conductivity would be 18% higher without four-phonon scattering, and 1% lower in the relaxation-time approximation.", "Tunnelling isn't calculated again for the mean values without four-phonon scattering, with one isotope of each element and in grains, but is held at 0.57 W/(m K).", "By the fitted force constants, the lowest optical mode at Γ is 77 cm⁻¹, moving the atoms mostly perpendicular to c, with 59% of its kinetic energy on Sc (49% on Sc2), 27% on O (11% on O2 and 11% on O5) and 14% on Zn (13% on Zn1); and the lowest mode of the waves that double the cell, at q = (0, 0, 3/2), is 41 cm⁻¹, moving the atoms mostly perpendicular to c, with 56% of its kinetic energy on Zn (29% on Zn2 and 26% on Zn1), 24% on Sc (23% on Sc1) and 21% on O.", "At 600 K its phonons are strongly damped. Heat then also shifts their frequencies, which is left out, and can change the value by a third or more.", "A separate calculation of its harmonic spectrum, by frozen waves, found no imaginary mode at its own wavevectors."]}, "run_times": {"this_property": ["Drawing of randomly displaced supercells: 2 s on 4 vCPUs (AMD EPYC).", "r²SCAN single point, 134 runs: from 5 s (27 atoms, 8 k-points) to 65 s (45 atoms, 8 k-points) on 4 vCPUs, summing to 34 min.", "r²SCAN single point, 28 runs (45 atoms, 12 k-points): 5 to 21 s each on 16 vCPUs, summing to 5.0 min.", "r²SCAN DFPT permittivity and Born charges with their ground state (9 atoms, 100 k-points, further k-points of its own for the field's response): 20 s on 4 vCPUs (Intel Xeon 6975P-C).", "phono3py and FourPhonon, phonon Boltzmann transport with three-phonon scattering and randomly sampled four-phonon processes, after a fit of force constants to given forces (9 atoms, 1,089 three-phonon q-points): 4.7 min on 16 vCPUs (AMD EPYC).", "Together these used 4.9 vCPU-hours."]}}